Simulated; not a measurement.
{"formula": "Ti6VSn", "space_group": "Amm2", "property": "Mössbauer parameters", "of": {"nucleus": "119Sn"}, "method": {"name": "r²SCAN", "program": "dft", "known_error": "In our tests its isomer shifts missed 27 measured ones by 0.12 mm/s on average, and its splittings were typically a quarter off, and too large for tin(II)."}, "notes": ["The parameters are for atoms at rest. Velocities are for the γ ray of 23.87 keV. The splitting has the sign of eQVzz, for the excited level's tabulated quadrupole moment Q of −132 mb (Stone, IAEA, INDC(NDS)-0833, 2021).", "The hyperfine field rests on the calculated magnetic order, leaves out its orbital and dipolar parts, and isn't given as a value. At Sb in Pd₂MnSb it was 15% too large (Phys. Rev. C 13, OSTI 7362589).", "The isomer shift is against CaSnO₃ or SnO₂, from the density at the nucleus by a straight line that is fitted to the measured shifts of 27 sites. How well it ranks similar crystals hasn't been tested.", "Spin–orbit coupling is left out, which can move the gradients at and beside Sn. In our tests it moved some heavy elements' by next to nothing, and Bi's in Bi₂Se₃ by over half.", "The gradients are those of the magnetic state, whose order, uneven filling of the orbitals or slight distortion can give a site a gradient or an asymmetry that the structure's symmetry forbids.", "The remaining notes are on the crystal's structure and ground state.", "r²SCAN can give a metal moments that are too large, or that the real one lacks, and can choose the wrong order."], "caution": "The crystal's structure or ground state is in some doubt; see the notes after the results.", "values": {"sites": {"Sn": {"isomer_shift_mm_per_s": 1.52, "quadrupole_splitting_mm_per_s": -0.22, "Vzz_1e21_V_per_m2": 2.69, "asymmetry": 0.22, "Vzz_axis": "along c", "contact_hyperfine_field_T": null}}}, "structure": {"cell": {"a": 4.721, "b": 5.673, "c": 10.525}, "sites": [["Ti", "2a", 0, 0, 0], ["Ti", "2b", 0.5, 0, 0.3633], ["Ti", "4d", 0, 0.2424, 0.2488], ["Ti", "4e", 0.5, 0.245, 0.1036], ["V", "2a", 0, 0, 0.5136], ["Sn", "2b", 0.5, 0, 0.8477]], "relaxed_in": "r²SCAN", "starting_structure": "a calculated one from the Alexandria database"}, "ground_state": {"method": "r²SCAN", "program": "dft", "energy_above_hull_meV_per_atom": 67, "magnetic_order": "ferrimagnetic", "kind_of_order_is_decided_in_this_method": false}, "notes_on_the_results": {"notes": ["At Sn the calculation gives a contact hyperfine field of −30.8 T, counted as positive along the crystal's net spin moment.", "By Löwdin's projections, Sn's valence shell holds 1.37 s and 3.46 p electrons, of which the p orbital along the axis of Vzz holds 1.14 electrons, and the two across it 1.16 each on average. These counts move charge from anions to cations, so they compare only between sites with like neighbours, and to about 0.03 electron. In our tests an imbalance of under 0.2 electron followed the gradient poorly. In a few test crystals an s electron was worth about +3.6 mm/s of shift, and a p electron −0.4.", "The remaining notes are on the crystal's structure and ground state.", "The crystal's relaxation began in space group P-6m2 with 8 atoms in the primitive cell, and didn't keep that symmetry.", "The magnetic order is undecided, since the lowest states are too close to rank with confidence."]}, "run_times": {"this_property": ["r²SCAN single point with electric field gradients, 2 runs (32 atoms, spin-polarised): 3.4 min (96 k-points) and 11 min (180 k-points) on 16 vCPUs.", "r²SCAN single point (32 atoms, 168 k-points, spin-polarised): 6.7 min on 16 vCPUs (AMD EPYC).", "Together these used 5.7 vCPU-hours."]}}